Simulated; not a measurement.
{"formula": "NiAl", "space_group": "Pm-3m", "property": "vacancy", "of": {"defect": "Al vacancy", "ends_as": "Ni on Al's site beside a vacancy of Ni", "charge": 0}, "method": {"name": "r²SCAN supercell, relaxed in a fixed cell", "program": "dft", "known_error": "In 25 pure metals the vacancy's energy was 0.3 eV from the measured one on average and up to 1.1 eV off; no alloy or metallic compound was checked, and of magnetic compounds only two oxides, whose O vacancies were 0.3 and 0.9 eV too high."}, "notes": ["Those differ slightly, which adds to the error of any difference between the runs, and can by itself fail a check.", "It is in a supercell of 64 atoms that repeats every 9.9 Å.", "In the compound the chemical potential of Al is at most its element's, and wherever it is lower, the vacancy costs less by as much."], "caution": "The crystal's structure or ground state is in some doubt; see the notes after the results.", "values": {"formation_energy_with_its_atom_put_in_its_element_eV": 2.24, "the_same_with_no_atom_moved_eV": 2.82, "element_as": "fcc Al (space group Fm-3m)", "change_of_net_moment_muB": 0.0}, "structure": {"cell": {"a": 2.863}, "sites": [["Ni", "1a", 0, 0, 0], ["Al", "1b", 0.5, 0.5, 0.5]], "relaxed_in": "r²SCAN", "starting_structure": "a measured one from the Crystallography Open Database"}, "ground_state": {"method": "r²SCAN", "program": "dft", "energy_above_hull_meV_per_atom": 0, "magnetic_order": "none"}, "notes_on_the_results": {"notes": ["Relaxing moves the nearest atoms: 8 Ni by between 2.37 Å inwards and 0.09 Å outwards; 6 Al by 0.06 to 0.17 Å inwards. One Ni atom moves into the empty site and leaves its own, so the defect is an antisite beside a vacancy of Ni. The distances that shorten by 0.4 Å or more, to under 3.6 Å, are 3 Ni–Ni from 4.05 to 2.52 Å, 1 Ni–Ni from 4.96 to 2.59 Å and 3 Al–Ni from 4.75 to 2.87 Å.", "The final run's finer k-points lowered the vacancy's energy by 0.18 eV, which is included. A learned potential (PET-OMat) gave DFT its first guess, and found no other low minimum by pushing the atoms around this vacancy. The potential also relaxed nearby atoms of other elements into the empty site. Only its lowest result was a further starting structure for DFT, with one Ni moved in from 2.5 Å away. That led to the lowest form. A form with the site still empty could persist behind a barrier, which wasn't calculated. Such a search can miss a still lower form. Also relaxed: the same site from its first guess, 0.52 eV higher (its largest move is Al's 0.03 Å).", "The remaining notes are on the crystal's structure and ground state.", "Learned potentials relaxed some other structures of this formula and put them higher, and DFT didn't calculate them, so one may still be lower."]}, "run_times": {"this_property": ["The learned potential PET-OMat, relaxations of a supercell with a vacancy (63 atoms, 1 defect position): 27 s on 16 vCPUs (AMD EPYC).", "r²SCAN relaxation in a fixed cell (63 atoms, 3×3×3 k-mesh, 3 steps): 65 s on 16 vCPUs (Intel Xeon).", "r²SCAN single point, 3 runs (63 atoms): from 35 s (6×6×6 k-mesh) to 44 s (3×3×3 k-mesh, spin-polarised) on 16 vCPUs (AMD EPYC), summing to 1.9 min.", "r²SCAN single point, 3 runs: from 2 s (2 atoms, 864 k-points) to 40 s (63 atoms, 3×3×3 k-mesh) on 4 vCPUs (AMD EPYC), summing to 47 s.", "r²SCAN relaxation in a fixed cell, 2 runs (3×3×3 k-mesh, 4 steps): 4.5 min (64 atoms) and 4.5 min (63 atoms) on 4 vCPUs (Intel Xeon).", "r²SCAN single point, 3 runs (63 atoms): from 3.6 min to 5.7 min (both of those: 3×3×3 k-mesh, spin-polarised) on 4 vCPUs (Intel Xeon), summing to 15 min.", "Together these used 2.5 vCPU-hours.", "Its runs, timed or not, include those on the perfect crystal, but not any shared ones behind its element's energy.", "Besides those, the learned potential PET-OMat, relaxations with an atom of another element moved into the empty site: 5 min on 16 vCPUs (AMD EPYC), for 64 vacancies at once."]}}